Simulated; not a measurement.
{"material": "W₂B on ZnO(0001)", "family": "contacts to zinc oxide and gallium oxide", "design": {"semiconductor": "ZnO", "face": "(0001)", "contact": "W2B"}, "name": "W₂B on ZnO(0001)", "semiconductor": "ZnO", "semiconductor_face": "(0001)", "contact": "W2B", "contact_structure": "relaxed from COD 1511333", "contact_space_group": "I4/mcm", "spin": "none, so any magnetic order is left out", "terminating_element": null, "segregated_element": null, "method": "Periodic cells of alternating semiconductor and contact, each with two interfaces and its own orientation of the contact, which takes the strain. The learned potential PET-MAD chose each cell's endings and arrangement. Our DFT code then relaxed all but the semiconductor's middle in r²SCAN (PAW, 480 eV). A barrier joins r²SCAN's Fermi level to the bulk's HSE06 band edges through the electrostatic potential in that middle, with spin–orbit coupling in the valence edge. It is the named face's, and the interface energy is the mean of that face's and the opposite one's. The interface energy is against the bulk semiconductor and the strained contact, whose strain energy is the learned potential's, at the chemical potentials given, which are in the middle of any range that is left free, and against the pure element for any added atoms. That with no reservoir has each cell at the potentials that favour it least, of those that the two crystals allow. A relaxation has settled once its forces are under 0.12 eV/Å and the next step promises under 0.03 eV, or once they are under 0.35 eV/Å and two steps have gained under 0.03 eV.", "check_against_measurements": {"summary": "This method failed its comparison with measurements on such contacts. Against published electron barriers of 28 contacts on ZnO and β-Ga₂O₃, it was 0.57 eV off (root mean square), and 0.28 eV too low on average. The difference between two contacts was 0.75 eV off, which is worse than the 0.25 eV of predicting none, as it makes barriers vary with the metal far more than measured ones do. Compounds and interface energies are unchecked. That comparison came before the search was made to favour stoichiometric faces, and a rerun of most of its cases was still worse than predicting none. The calculated gaps of ZnO and β-Ga₂O₃ are only 2.50 and 4.19 eV, against a measured 3.35 (as quoted in Allen's thesis, University of Canterbury, 2008) and 4.88 (as quoted by Mock et al., Physical Review B 96, 245205, 2017), so hole barriers are probably too low. So these values are this method's, and aren't known to be a real contact's.", "properties": {}}, "notes": ["on this polar face the barrier is rough, as the potential's slope in the semiconductor's middle is followed in a straight line to the face", "every interface is clean and at 0 K; the search lets the outer 3 to 4 Å of each crystal mix, which for a reactive metal can take up most or all of the contact, as that may be only 11 Å thick", "the search is short and can miss the lowest arrangement, and the barriers have no image lowering or band bending", "the k-mesh is shifted to leave out the zone's centre, so states at a band's very edge aren't sampled; a negative barrier means that the Fermi level lies in the band, and its size is rough", "VASP supplied the band edges' small steps from the k-mesh to the true extrema, and the spin–orbit shift", "in choosing the cells, any more or less O than a stoichiometric face has was priced at whichever end of the semiconductor's range of chemical potentials favours it least", "the search could add or remove outer atoms, so the element that meets the contact needn't be the one that usually ends this face"], "caution": "Some of these results are doubtful; see the notes after them.", "electron_barrier_eV": -0.94, "hole_barrier_eV": 3.44, "hse06_band_gap_eV": 2.5, "interface_energy_J_per_m2": 1.54, "interface_energy_with_no_reservoir_J_per_m2": 2.7, "values_are": "means over the cells", "cells_without_a_result": 0, "barrier_standard_error_eV": 0.19, "barrier_standard_error_is": "from the 0.27 eV by which such a contact's cells usually scatter", "chemical_potentials_against_the_elements_eV": {"Zn": -1.64, "O": -1.64, "W": -0.2, "B": -0.4}, "cells": [{"contact_face": "(101)", "contact_strains_percent": [3.2, 0.9], "area_angstrom2": 63.6, "formula": "B23O62W42Zn56", "electron_barrier_eV": -0.81, "hole_barrier_eV": 3.31, "interface_energy_J_per_m2": 1.29, "rough_electron_barrier_at_the_opposite_face_eV": -0.08, "depth_of_the_deepest_atom_whose_bonding_differs_from_the_bulks_angstrom": 5.5, "k_mesh": [6, 2, 1], "largest_force_eV_per_angstrom": 0.096, "relaxation_settled": true, "thickest_mixed_layer_angstrom": 1.5, "contact_atoms": 65, "contact_atoms_over_3.6_angstrom_from_the_semiconductors": 39, "structure_from_the_learned_potential": {"lattice_angstrom": [[0.0, 5.61, 0.0], [-11.336, -2.805, 0.0], [-1.004, 0.971, 34.779]], "species": ["W", "W", "W", "B", "B", "B", "W", "W", "W", "W", "B", "B", "W", "W", "B", "W", "W", "W", "B", "O", "O", "O", "O", "O", "O", "O", "Zn", "Zn", "Zn", "Zn", "Zn", "Zn", "Zn", "O", "O", "O", "O", "O", "O", "O", "Zn", "Zn", "Zn", "Zn", "Zn", "Zn", "Zn", "O", "O", "O", "O", "O", "O", "O", "Zn", "Zn", "Zn", "Zn", "Zn", "Zn", "Zn", "O", "O", "O", "O", "O", "O", "O", "Zn", "Zn", "Zn", "Zn", "Zn", "Zn", "Zn", "O", "O", "O", "O", "O", "O", "O", "Zn", "Zn", "Zn", "Zn", "Zn", "Zn", "Zn", "O", "O", "O", "O", "O", "O", "O", "Zn", "Zn", "Zn", "Zn", "Zn", "Zn", "Zn", "O", "O", "O", "O", "O", "O", "O", "Zn", "Zn", "Zn", "Zn", "Zn", "Zn", "Zn", "Zn", "Zn", "Zn", "O", "O", "O", "O", "O", "O", "Zn", "Zn", "Zn", "Zn", "O", "B", "O", "O", "O", "O", "O", "O", "W", "W", "W", "B", "W", "B", "B", "W", "W", "W", "W", "W", "B", "B", "B", "W", "W", "W", "W", "W", "W", "B", "B", "B", "W", "W", "W", "W", "W", "W", "B", "B", "B", "W", "W", "W", "W", "W", "W", "B", "B", "B", "W", "W", "W"], "cartesian_positions_angstrom": [[-2.164, 4.912, -14.964], [-5.967, 2.077, -14.917], [-9.769, -0.71, -14.808], [-4.387, 3.956, -14.648], [-8.186, 1.17, -14.63], [-0.625, 1.132, -14.532], [-6.749, -0.76, -14.321], [-2.916, 2.067, -14.333], [-10.48, 2.027, -14.207], [-4.386, 0.126, -13.128], [-3.063, 3.925, -13.126], [-10.812, -1.668, -13.085], [-0.831, 2.976, -13.039], [-8.105, 2.879, -12.983], [-6.599, 1.128, -12.925], [-8.858, 0.204, -12.632], [-5.141, 3.091, -12.649], [-1.451, 0.15, -12.572], [-6.368, -0.366, -12.014], [-3.088, 0.16, -11.021], [-1.416, 2.828, -10.927], [-8.223, 2.799, -10.839], [-0.252, -0.04, -10.72], [-9.587, 0.01, -10.731], [-4.875, 2.771, -10.648], [-6.536, -0.165, -10.575], [-3.104, 1.957, -10.223], [-9.895, 1.913, -10.205], [-4.672, -0.887, -10.176], [-11.248, -0.985, -10.164], [-6.596, 1.844, -10.163], [-1.71, 4.527, -9.98], [-8.161, -1.097, -9.912], [-3.206, 1.889, -8.256], [-9.742, 1.879, -8.227], [-4.81, -0.904, -8.231], [-11.318, -0.93, -8.198], [-6.496, 1.863, -8.203], [-1.652, 4.66, -8.087], [-8.099, -0.956, -8.023], [-4.851, 2.812, -7.584], [-6.435, -0.001, -7.509], [-0.0, 0.012, -7.509], [-9.738, 0.033, -7.486], [-3.25, 0.055, -7.482], [-1.606, 2.767, -7.475], [-8.118, 2.741, -7.464], [-9.721, 0.007, -5.539], [-6.464, 0.001, -5.555], [-8.097, 2.793, -5.524], [-3.245, 0.014, -5.542], [-4.857, 2.809, -5.612], [-0.002, 0.004, -5.558], [-1.621, 2.802, -5.536], [0.001, 1.867, -4.885], [-8.092, -0.932, -4.902], [-9.726, 1.872, -4.881], [-4.857, -0.948, -4.895], [-6.459, 1.87, -4.896], [-1.622, 4.679, -4.895], [-3.256, 1.883, -4.889], [0.0, 1.87, -2.929], [-8.097, -0.935, -2.929], [-9.716, 1.87, -2.929], [-4.858, -0.935, -2.929], [-6.478, 1.87, -2.929], [-1.619, 4.675, -2.929], [-3.239, 1.87, -2.929], [-9.716, 0.0, -2.296], [-6.478, 0.0, -2.296], [-8.097, 2.805, -2.296], [-3.239, 0.0, -2.296], [-4.858, 2.805, -2.296], [0.0, 0.0, -2.296], [-1.619, 2.805, -2.296], [-9.716, 0.0, -0.316], [-6.478, 0.0, -0.316], [-8.097, 2.805, -0.316], [-3.239, 0.0, -0.316], [-4.858, 2.805, -0.316], [0.0, 0.0, -0.316], [-1.619, 2.805, -0.316], [0.0, 1.87, 0.316], [-8.097, -0.935, 0.316], [-9.716, 1.87, 0.316], [-4.858, -0.935, 0.316], [-6.478, 1.87, 0.316], [-1.619, 4.675, 0.316], [-3.239, 1.87, 0.316], [0.0, 1.87, 2.296], [-8.097, -0.935, 2.296], [-9.716, 1.87, 2.296], [-4.858, -0.935, 2.296], [-6.478, 1.87, 2.296], [-1.619, 4.675, 2.296], [-3.239, 1.87, 2.296], [-9.716, 0.0, 2.929], [-6.478, 0.0, 2.929], [-8.097, 2.805, 2.929], [-3.239, 0.0, 2.929], [-4.858, 2.805, 2.929], [0.0, 0.0, 2.929], [-1.619, 2.805, 2.929], [-9.726, -0.0, 4.912], [-6.464, -0.025, 4.951], [-8.081, 2.795, 4.918], [-3.253, -0.027, 4.927], [-4.842, 2.811, 4.96], [0.042, 0.034, 4.95], [-1.69, 2.826, 4.957], [-0.046, 1.937, 5.5], [-8.12, -0.948, 5.502], [-9.685, 1.844, 5.522], [-4.83, -0.941, 5.622], [-6.46, 1.857, 5.221], [-1.612, 4.702, 5.503], [-3.255, 1.81, 5.601], [-10.833, 3.125, 7.812], [-1.855, 2.281, 8.349], [-3.975, 0.115, 8.824], [-8.166, -0.972, 7.441], [-3.487, 1.628, 7.566], [-11.413, -0.683, 7.518], [-5.081, -1.023, 7.59], [-9.475, 1.837, 7.536], [-1.28, 5.107, 7.432], [-9.704, 0.057, 8.268], [-6.668, -0.015, 8.128], [-4.987, 2.782, 8.295], [-8.169, 2.976, 8.545], [-6.653, 1.794, 8.878], [-1.458, 4.791, 8.732], [-2.58, -1.476, 9.126], [-0.421, 5.086, 9.616], [-9.489, -1.415, 9.669], [-4.092, 2.376, 10.019], [-6.858, -0.684, 10.115], [-1.021, 2.353, 10.241], [-7.307, 1.251, 11.023], [-10.945, -1.858, 11.087], [-3.715, 4.049, 11.033], [-5.844, -0.731, 11.188], [-8.202, -1.646, 11.428], [-1.676, 2.0, 11.489], [-9.403, 2.039, 11.49], [-0.323, 4.012, 11.52], [-4.275, 1.076, 11.507], [-1.94, 0.179, 12.711], [-5.809, 3.084, 12.711], [-9.534, 0.223, 12.778], [-8.084, 2.158, 12.991], [-0.463, 2.074, 12.967], [-4.179, -0.708, 13.134], [-2.679, 3.053, 13.226], [-6.479, 0.275, 13.253], [-10.255, -2.548, 13.464], [-0.398, 3.906, 14.539], [-4.169, 1.178, 14.493], [-7.922, -1.64, 14.525], [-10.102, -0.688, 14.937], [-2.674, -0.72, 14.763], [-6.377, 2.097, 14.832], [-1.102, 1.139, 15.092], [-4.896, 3.946, 15.106], [-8.628, 1.169, 15.127], [-10.162, -2.565, 16.349], [-2.592, 3.055, 16.282], [-6.37, 0.244, 16.298], [-8.633, -0.71, 16.596], [-1.044, 4.897, 16.624], [-4.824, 2.09, 16.601], [-10.868, 0.237, 16.93], [-3.289, 0.238, 16.854], [-7.087, 3.052, 16.885], [-1.029, 1.142, 18.133], [-4.812, 3.969, 18.064], [-8.587, 1.153, 18.082], [-10.852, 2.098, 18.418], [-3.339, 2.111, 18.289], [-7.083, -0.701, 18.345], [-1.737, 3.929, 18.683], [-5.512, 1.138, 18.662], [-9.303, -1.643, 18.699]]}, "structure_relaxed_in_r2scan": {"lattice_angstrom": [[0.0, 5.61, 0.0], [-11.336, -2.805, 0.0], [-0.932, 0.993, 34.778]], "species": ["W", "W", "W", "B", "B", "B", "W", "W", "W", "W", "B", "B", "W", "W", "B", "W", "W", "W", "B", "O", "O", "O", "O", "O", "O", "O", "Zn", "Zn", "Zn", "Zn", "Zn", "Zn", "Zn", "O", "O", "O", "O", "O", "O", "O", "Zn", "Zn", "Zn", "Zn", "Zn", "Zn", "Zn", "O", "O", "O", "O", "O", "O", "O", "Zn", "Zn", "Zn", "Zn", "Zn", "Zn", "Zn", "O", "O", "O", "O", "O", "O", "O", "Zn", "Zn", "Zn", "Zn", "Zn", "Zn", "Zn", "O", "O", "O", "O", "O", "O", "O", "Zn", "Zn", "Zn", "Zn", "Zn", "Zn", "Zn", "O", "O", "O", "O", "O", "O", "O", "Zn", "Zn", "Zn", "Zn", "Zn", "Zn", "Zn", "O", "O", "O", "O", "O", "O", "O", "Zn", "Zn", "Zn", "Zn", "Zn", "Zn", "Zn", "Zn", "Zn", "Zn", "O", "O", "O", "O", "O", "O", "Zn", "Zn", "Zn", "Zn", "O", "B", "O", "O", "O", "O", "O", "O", "W", "W", "W", "B", "W", "B", "B", "W", "W", "W", "W", "W", "B", "B", "B", "W", "W", "W", "W", "W", "W", "B", "B", "B", "W", "W", "W", "W", "W", "W", "B", "B", "B", "W", "W", "W", "W", "W", "W", "B", "B", "B", "W", "W", "W"], "cartesian_positions_angstrom": [[-2.2, 4.932, -14.983], [-6.038, 2.068, -14.917], [-9.828, -0.748, -14.93], [-4.446, 3.944, -14.661], [-8.266, 1.129, -14.66], [-0.635, 1.115, -14.53], [-6.858, -0.788, -14.263], [-2.929, 2.065, -14.349], [-10.517, 2.001, -14.224], [-4.458, 0.149, -13.201], [-3.126, 3.949, -13.175], [-10.775, -1.66, -13.079], [-0.802, 2.946, -13.042], [-8.183, 2.827, -12.99], [-6.643, 1.121, -12.922], [-9.071, 0.181, -12.7], [-5.104, 3.04, -12.664], [-1.485, 0.154, -12.556], [-6.305, -0.346, -12.001], [-2.951, 0.123, -10.956], [-1.403, 2.859, -10.935], [-8.22, 2.841, -10.839], [-0.235, -0.013, -10.728], [-9.575, 0.029, -10.698], [-4.875, 2.74, -10.644], [-6.531, -0.175, -10.586], [-3.086, 1.944, -10.231], [-9.873, 1.935, -10.211], [-4.629, -0.895, -10.234], [-11.236, -0.966, -10.162], [-6.606, 1.838, -10.182], [-1.644, 4.527, -9.922], [-8.147, -1.067, -9.908], [-3.191, 1.89, -8.255], [-9.73, 1.891, -8.224], [-4.79, -0.903, -8.268], [-11.306, -0.921, -8.189], [-6.494, 1.864, -8.213], [-1.622, 4.656, -8.031], [-8.085, -0.951, -8.01], [-4.844, 2.818, -7.614], [-6.41, -0.0, -7.527], [0.024, 0.026, -7.496], [-9.722, 0.044, -7.494], [-3.242, 0.052, -7.493], [-1.599, 2.757, -7.462], [-8.102, 2.748, -7.469], [-9.713, 0.01, -5.533], [-6.453, 0.002, -5.558], [-8.088, 2.793, -5.517], [-3.242, 0.014, -5.538], [-4.852, 2.811, -5.621], [0.008, 0.007, -5.537], [-1.617, 2.797, -5.514], [0.012, 1.872, -4.888], [-8.081, -0.929, -4.914], [-9.715, 1.874, -4.886], [-4.85, -0.95, -4.904], [-6.449, 1.87, -4.907], [-1.618, 4.682, -4.905], [-3.257, 1.883, -4.897], [0.0, 1.87, -2.929], [-8.097, -0.935, -2.929], [-9.716, 1.87, -2.929], [-4.858, -0.935, -2.929], [-6.478, 1.87, -2.929], [-1.619, 4.675, -2.929], [-3.239, 1.87, -2.929], [-9.716, 0.0, -2.296], [-6.478, 0.0, -2.296], [-8.097, 2.805, -2.296], [-3.239, 0.0, -2.296], [-4.858, 2.805, -2.296], [0.0, 0.0, -2.296], [-1.619, 2.805, -2.296], [-9.716, 0.0, -0.316], [-6.478, 0.0, -0.316], [-8.097, 2.805, -0.316], [-3.239, 0.0, -0.316], [-4.858, 2.805, -0.316], [0.0, 0.0, -0.316], [-1.619, 2.805, -0.316], [0.0, 1.87, 0.316], [-8.097, -0.935, 0.316], [-9.716, 1.87, 0.316], [-4.858, -0.935, 0.316], [-6.478, 1.87, 0.316], [-1.619, 4.675, 0.316], [-3.239, 1.87, 0.316], [0.0, 1.87, 2.296], [-8.097, -0.935, 2.296], [-9.716, 1.87, 2.296], [-4.858, -0.935, 2.296], [-6.478, 1.87, 2.296], [-1.619, 4.675, 2.296], [-3.239, 1.87, 2.296], [-9.716, 0.0, 2.929], [-6.478, 0.0, 2.929], [-8.097, 2.805, 2.929], [-3.239, 0.0, 2.929], [-4.858, 2.805, 2.929], [0.0, 0.0, 2.929], [-1.619, 2.805, 2.929], [-9.73, -0.006, 4.906], [-6.46, -0.028, 4.943], [-8.077, 2.781, 4.908], [-3.246, -0.045, 4.919], [-4.839, 2.797, 4.947], [0.045, 0.021, 4.942], [-1.687, 2.812, 4.948], [-0.043, 1.925, 5.512], [-8.116, -0.958, 5.498], [-9.677, 1.837, 5.537], [-4.829, -0.954, 5.628], [-6.456, 1.852, 5.292], [-1.606, 4.687, 5.516], [-3.258, 1.793, 5.598], [-10.815, 3.135, 7.85], [-1.874, 2.281, 8.354], [-3.974, 0.076, 8.807], [-8.175, -0.984, 7.438], [-3.486, 1.589, 7.564], [-11.428, -0.689, 7.526], [-5.087, -1.067, 7.596], [-9.471, 1.838, 7.552], [-1.243, 5.071, 7.434], [-9.705, 0.057, 8.256], [-6.665, -0.033, 8.113], [-5.021, 2.715, 8.28], [-8.173, 2.986, 8.566], [-6.692, 1.761, 8.896], [-1.444, 4.783, 8.735], [-2.576, -1.47, 9.132], [-0.416, 5.097, 9.624], [-9.518, -1.377, 9.667], [-4.117, 2.383, 9.995], [-6.858, -0.677, 10.112], [-1.022, 2.367, 10.248], [-7.329, 1.233, 11.029], [-10.941, -1.831, 11.108], [-3.7, 4.036, 11.053], [-5.816, -0.706, 11.168], [-8.191, -1.632, 11.447], [-1.702, 2.02, 11.475], [-9.411, 2.071, 11.526], [-0.342, 4.061, 11.521], [-4.284, 1.062, 11.506], [-1.976, 0.217, 12.726], [-5.818, 3.091, 12.717], [-9.538, 0.228, 12.779], [-8.115, 2.16, 12.978], [-0.468, 2.102, 12.96], [-4.182, -0.704, 13.133], [-2.676, 3.07, 13.236], [-6.489, 0.285, 13.271], [-10.261, -2.523, 13.48], [-0.414, 3.928, 14.521], [-4.198, 1.178, 14.477], [-7.94, -1.639, 14.505], [-10.115, -0.674, 14.939], [-2.716, -0.7, 14.744], [-6.401, 2.103, 14.821], [-1.108, 1.141, 15.103], [-4.915, 3.948, 15.104], [-8.627, 1.187, 15.117], [-10.177, -2.563, 16.359], [-2.586, 3.07, 16.267], [-6.377, 0.255, 16.315], [-8.662, -0.709, 16.553], [-1.036, 4.898, 16.616], [-4.792, 2.091, 16.61], [-10.864, 0.258, 16.918], [-3.279, 0.247, 16.84], [-7.078, 3.068, 16.878], [-1.028, 1.16, 18.119], [-4.801, 3.995, 18.051], [-8.548, 1.145, 18.076], [-10.817, 2.117, 18.421], [-3.328, 2.127, 18.259], [-7.045, -0.689, 18.384], [-1.733, 3.945, 18.67], [-5.492, 1.159, 18.68], [-9.255, -1.646, 18.682]]}}, {"contact_face": "(100)", "contact_strains_percent": [2.1, 0.9], "area_angstrom2": 54.5, "formula": "B20O52W39Zn48", "electron_barrier_eV": -1.08, "hole_barrier_eV": 3.58, "interface_energy_J_per_m2": 1.79, "rough_electron_barrier_at_the_opposite_face_eV": 0.33, "depth_of_the_deepest_atom_whose_bonding_differs_from_the_bulks_angstrom": 5.3, "k_mesh": [6, 4, 1], "largest_force_eV_per_angstrom": 0.102, "relaxation_settled": true, "thickest_mixed_layer_angstrom": 0.0, "contact_atoms": 59, "contact_atoms_over_3.6_angstrom_from_the_semiconductors": 34, "structure_from_the_learned_potential": {"lattice_angstrom": [[0.0, 5.61, 0.0], [-9.716, 0.0, 0.0], [4.433, -2.699, 35.442]], "species": ["B", "B", "B", "B", "W", "W", "W", "W", "W", "W", "W", "W", "B", "B", "B", "B", "O", "O", "O", "O", "O", "O", "Zn", "Zn", "Zn", "Zn", "Zn", "Zn", "O", "O", "O", "O", "O", "O", "Zn", "Zn", "Zn", "Zn", "Zn", "Zn", "O", "O", "O", "O", "O", "O", "Zn", "Zn", "Zn", "Zn", "Zn", "Zn", "O", "O", "O", "O", "O", "O", "Zn", "Zn", "Zn", "Zn", "Zn", "Zn", "O", "O", "O", "O", "O", "O", "Zn", "Zn", "Zn", "Zn", "Zn", "Zn", "O", "O", "O", "O", "O", "O", "Zn", "Zn", "Zn", "Zn", "Zn", "Zn", "O", "O", "O", "O", "O", "O", "Zn", "Zn", "Zn", "Zn", "Zn", "Zn", "Zn", "O", "O", "O", "O", "Zn", "Zn", "Zn", "Zn", "O", "O", "Zn", "O", "O", "O", "O", "W", "W", "W", "W", "W", "W", "W", "B", "B", "B", "B", "W", "W", "W", "W", "W", "W", "W", "W", "B", "B", "B", "B", "W", "W", "W", "W", "W", "W", "W", "W", "B", "B", "B", "B", "W", "W", "W", "W", "W", "W", "W", "W"], "cartesian_positions_angstrom": [[-6.302, 3.223, -14.609], [-4.19, 3.241, -14.599], [-9.057, 3.246, -14.604], [-1.456, 3.255, -14.592], [-7.65, 5.025, -13.765], [-2.798, 5.065, -13.707], [-0.408, 1.378, -13.617], [-5.261, 1.354, -13.598], [-7.711, 2.354, -12.793], [-2.837, 2.424, -12.771], [-5.252, 4.189, -12.734], [-0.347, 4.244, -12.723], [-8.692, 0.431, -12.106], [-3.851, 0.457, -11.986], [-1.887, 0.503, -11.945], [-6.796, 0.42, -11.935], [-2.801, 3.045, -10.97], [-5.306, 3.536, -10.957], [-7.77, 2.864, -10.888], [-0.349, 3.707, -10.856], [-1.545, 0.597, -10.564], [-6.571, 0.306, -10.53], [-9.533, 1.755, -10.384], [-8.328, 4.715, -10.261], [-4.74, 5.149, -10.07], [-3.331, 1.469, -9.996], [-6.229, 2.182, -9.937], [-1.897, 4.36, -9.889], [-9.666, 1.842, -8.346], [-8.148, 4.68, -8.291], [-4.869, 4.716, -8.153], [-3.223, 1.86, -8.097], [-6.431, 1.929, -8.056], [-1.667, 4.614, -8.02], [-6.549, 0.006, -7.562], [-0.016, 0.014, -7.563], [-8.131, 2.829, -7.559], [-1.53, 2.701, -7.493], [-4.8, 2.869, -7.445], [-3.269, 5.602, -7.398], [-6.503, 0.003, -5.582], [-8.107, 2.813, -5.586], [-3.243, 0.001, -5.469], [-4.851, 2.821, -5.5], [0.001, 0.002, -5.591], [-1.592, 2.783, -5.54], [-8.108, 4.672, -4.909], [0.025, 1.851, -4.895], [-4.896, 4.697, -4.888], [-6.49, 1.872, -4.92], [-1.6, 4.66, -4.908], [-3.227, 1.886, -4.886], [-8.097, 4.675, -2.929], [0.0, 1.87, -2.929], [-4.858, 4.675, -2.929], [-6.478, 1.87, -2.929], [-1.619, 4.675, -2.929], [-3.239, 1.87, -2.929], [-6.478, 0.0, -2.296], [-8.097, 2.805, -2.296], [-3.239, 0.0, -2.296], [-4.858, 2.805, -2.296], [0.0, 0.0, -2.296], [-1.619, 2.805, -2.296], [-6.478, 0.0, -0.316], [-8.097, 2.805, -0.316], [-3.239, 0.0, -0.316], [-4.858, 2.805, -0.316], [0.0, 0.0, -0.316], [-1.619, 2.805, -0.316], [-8.097, 4.675, 0.316], [0.0, 1.87, 0.316], [-4.858, 4.675, 0.316], [-6.478, 1.87, 0.316], [-1.619, 4.675, 0.316], [-3.239, 1.87, 0.316], [-8.097, 4.675, 2.296], [0.0, 1.87, 2.296], [-4.858, 4.675, 2.296], [-6.478, 1.87, 2.296], [-1.619, 4.675, 2.296], [-3.239, 1.87, 2.296], [-6.478, 0.0, 2.929], [-8.097, 2.805, 2.929], [-3.239, 0.0, 2.929], [-4.858, 2.805, 2.929], [0.0, 0.0, 2.929], [-1.619, 2.805, 2.929], [-6.478, 0.022, 4.954], [-8.101, 2.859, 4.893], [-3.242, -0.037, 4.958], [-4.851, 2.774, 4.965], [-0.007, 0.021, 4.954], [-1.633, 2.773, 4.964], [-8.102, 4.684, 5.584], [0.056, 1.896, 5.544], [-4.889, 4.65, 5.334], [-6.542, 1.898, 5.544], [-1.599, 4.649, 5.334], [-3.242, 1.81, 5.604], [-8.103, 3.044, 8.448], [-6.582, 2.044, 7.502], [0.094, 2.042, 7.503], [-8.103, 4.835, 7.536], [-3.244, 1.795, 7.577], [-4.856, 2.842, 7.94], [-1.634, 2.841, 7.941], [-6.556, 0.236, 8.191], [-9.652, 0.236, 8.193], [-4.982, 4.718, 8.536], [-1.505, 4.715, 8.544], [-3.247, 0.159, 9.018], [-5.014, 2.396, 9.902], [-1.472, 2.393, 9.902], [-6.736, 0.274, 10.248], [-9.471, 0.271, 10.252], [-5.57, 4.231, 10.676], [-0.917, 4.229, 10.676], [-3.242, 2.428, 10.978], [-5.756, 1.504, 11.629], [-0.727, 1.507, 11.63], [-8.099, 5.095, 11.599], [-3.247, 5.109, 11.682], [-6.71, 3.363, 12.506], [-9.497, 3.366, 12.51], [-4.676, 3.362, 12.618], [-1.817, 3.365, 12.618], [-8.102, 1.496, 13.304], [-3.245, 1.564, 13.41], [-0.828, 5.248, 13.52], [-5.662, 5.246, 13.521], [-5.701, 2.364, 14.414], [-0.792, 2.362, 14.415], [-3.246, 4.284, 14.348], [-8.103, 4.236, 14.24], [-9.13, 0.538, 15.248], [-4.329, 0.551, 15.301], [-2.163, 0.55, 15.301], [-7.078, 0.537, 15.248], [-0.804, 4.341, 16.218], [-5.688, 4.342, 16.218], [-3.245, 2.424, 16.253], [-8.104, 2.422, 16.215], [-3.248, 5.199, 17.143], [-8.105, 5.201, 17.126], [-0.809, 1.494, 17.105], [-5.684, 1.497, 17.105], [-6.929, 3.351, 18.054], [-2.029, 3.347, 18.056], [-9.282, 3.348, 18.054], [-4.462, 3.351, 18.055], [-8.103, 1.493, 19.003], [-3.247, 1.492, 19.001], [-0.811, 5.189, 18.98], [-5.68, 5.195, 18.986], [-0.805, 2.435, 19.873], [-5.686, 2.444, 19.868], [-8.108, 4.334, 19.912], [-3.243, 4.331, 19.895]]}, "structure_relaxed_in_r2scan": {"lattice_angstrom": [[0.0, 5.61, 0.0], [-9.716, 0.0, 0.0], [4.436, -2.668, 35.453]], "species": ["B", "B", "B", "B", "W", "W", "W", "W", "W", "W", "W", "W", "B", "B", "B", "B", "O", "O", "O", "O", "O", "O", "Zn", "Zn", "Zn", "Zn", "Zn", "Zn", "O", "O", "O", "O", "O", "O", "Zn", "Zn", "Zn", "Zn", "Zn", "Zn", "O", "O", "O", "O", "O", "O", "Zn", "Zn", "Zn", "Zn", "Zn", "Zn", "O", "O", "O", "O", "O", "O", "Zn", "Zn", "Zn", "Zn", "Zn", "Zn", "O", "O", "O", "O", "O", "O", "Zn", "Zn", "Zn", "Zn", "Zn", "Zn", "O", "O", "O", "O", "O", "O", "Zn", "Zn", "Zn", "Zn", "Zn", "Zn", "O", "O", "O", "O", "O", "O", "Zn", "Zn", "Zn", "Zn", "Zn", "Zn", "Zn", "O", "O", "O", "O", "Zn", "Zn", "Zn", "Zn", "O", "O", "Zn", "O", "O", "O", "O", "W", "W", "W", "W", "W", "W", "W", "B", "B", "B", "B", "W", "W", "W", "W", "W", "W", "W", "W", "B", "B", "B", "B", "W", "W", "W", "W", "W", "W", "W", "W", "B", "B", "B", "B", "W", "W", "W", "W", "W", "W", "W", "W"], "cartesian_positions_angstrom": [[-6.284, 3.222, -14.611], [-4.205, 3.234, -14.598], [-9.067, 3.238, -14.602], [-1.437, 3.26, -14.584], [-7.656, 4.965, -13.763], [-2.808, 5.023, -13.713], [-0.43, 1.376, -13.601], [-5.25, 1.358, -13.575], [-7.7, 2.343, -12.838], [-2.829, 2.492, -12.768], [-5.276, 4.124, -12.725], [-0.334, 4.207, -12.715], [-8.686, 0.422, -12.133], [-3.819, 0.478, -12.032], [-1.93, 0.536, -11.932], [-6.796, 0.448, -11.932], [-2.812, 3.032, -10.91], [-5.319, 3.562, -10.916], [-7.801, 2.822, -10.826], [-0.354, 3.737, -10.834], [-1.54, 0.61, -10.559], [-6.544, 0.293, -10.535], [-9.527, 1.767, -10.415], [-8.274, 4.694, -10.29], [-4.725, 5.165, -10.055], [-3.322, 1.456, -9.97], [-6.234, 2.163, -9.948], [-1.911, 4.384, -9.891], [-9.675, 1.846, -8.319], [-8.142, 4.683, -8.276], [-4.873, 4.712, -8.126], [-3.216, 1.855, -8.048], [-6.429, 1.926, -8.039], [-1.668, 4.617, -8.004], [-6.551, 0.008, -7.564], [-0.012, 0.016, -7.58], [-8.13, 2.829, -7.58], [-1.525, 2.709, -7.495], [-4.802, 2.862, -7.45], [-3.27, 5.599, -7.392], [-6.504, 0.002, -5.569], [-8.107, 2.811, -5.583], [-3.244, -0.005, -5.451], [-4.851, 2.818, -5.49], [0.002, 0.0, -5.585], [-1.591, 2.782, -5.526], [-8.11, 4.669, -4.916], [0.028, 1.85, -4.901], [-4.897, 4.693, -4.89], [-6.49, 1.873, -4.926], [-1.598, 4.66, -4.912], [-3.225, 1.884, -4.891], [-8.097, 4.675, -2.929], [0.0, 1.87, -2.929], [-4.858, 4.675, -2.929], [-6.478, 1.87, -2.929], [-1.619, 4.675, -2.929], [-3.239, 1.87, -2.929], [-6.478, 0.0, -2.296], [-8.097, 2.805, -2.296], [-3.239, 0.0, -2.296], [-4.858, 2.805, -2.296], [0.0, 0.0, -2.296], [-1.619, 2.805, -2.296], [-6.478, 0.0, -0.316], [-8.097, 2.805, -0.316], [-3.239, 0.0, -0.316], [-4.858, 2.805, -0.316], [0.0, 0.0, -0.316], [-1.619, 2.805, -0.316], [-8.097, 4.675, 0.316], [0.0, 1.87, 0.316], [-4.858, 4.675, 0.316], [-6.478, 1.87, 0.316], [-1.619, 4.675, 0.316], [-3.239, 1.87, 0.316], [-8.097, 4.675, 2.296], [0.0, 1.87, 2.296], [-4.858, 4.675, 2.296], [-6.478, 1.87, 2.296], [-1.619, 4.675, 2.296], [-3.239, 1.87, 2.296], [-6.478, 0.0, 2.929], [-8.097, 2.805, 2.929], [-3.239, 0.0, 2.929], [-4.858, 2.805, 2.929], [0.0, 0.0, 2.929], [-1.619, 2.805, 2.929], [-6.458, -0.008, 4.945], [-8.099, 2.837, 4.901], [-3.24, -0.01, 4.916], [-4.846, 2.77, 4.932], [-0.023, -0.008, 4.945], [-1.636, 2.771, 4.932], [-8.098, 4.688, 5.567], [0.024, 1.88, 5.523], [-4.837, 4.642, 5.45], [-6.506, 1.881, 5.525], [-1.643, 4.642, 5.449], [-3.241, 1.816, 5.637], [-8.104, 3.038, 8.217], [-6.544, 2.052, 7.509], [0.055, 2.05, 7.507], [-8.101, 4.87, 7.554], [-3.244, 1.713, 7.64], [-4.801, 2.886, 7.932], [-1.687, 2.885, 7.931], [-6.55, 0.264, 8.209], [-9.655, 0.262, 8.205], [-5.054, 4.721, 8.661], [-1.436, 4.719, 8.658], [-3.243, 0.124, 9.004], [-4.968, 2.462, 9.928], [-1.517, 2.46, 9.927], [-6.742, 0.321, 10.315], [-9.461, 0.321, 10.312], [-5.567, 4.282, 10.708], [-0.914, 4.279, 10.707], [-3.241, 2.536, 11.079], [-5.712, 1.563, 11.657], [-0.775, 1.558, 11.655], [-8.103, 5.167, 11.666], [-3.241, 5.145, 11.755], [-6.701, 3.387, 12.567], [-9.498, 3.384, 12.566], [-4.694, 3.401, 12.676], [-1.788, 3.398, 12.675], [-8.097, 1.528, 13.444], [-3.243, 1.587, 13.48], [-0.81, 5.256, 13.552], [-5.67, 5.26, 13.554], [-5.691, 2.376, 14.468], [-0.789, 2.371, 14.463], [-3.241, 4.308, 14.385], [-8.098, 4.274, 14.282], [-9.204, 0.543, 15.309], [-4.421, 0.552, 15.347], [-2.056, 0.551, 15.343], [-6.992, 0.545, 15.308], [-0.786, 4.336, 16.267], [-5.688, 4.341, 16.272], [-3.238, 2.389, 16.284], [-8.097, 2.422, 16.253], [-3.235, 5.196, 17.132], [-8.096, 5.221, 17.148], [-0.79, 1.524, 17.151], [-5.683, 1.529, 17.151], [-6.963, 3.362, 18.082], [-2.073, 3.355, 18.082], [-9.234, 3.359, 18.08], [-4.404, 3.364, 18.083], [-8.097, 1.503, 19.05], [-3.241, 1.495, 19.037], [-0.808, 5.157, 19.001], [-5.671, 5.161, 19.005], [-0.798, 2.447, 19.879], [-5.673, 2.446, 19.878], [-8.097, 4.367, 19.94], [-3.239, 4.371, 19.939]]}}], "notes_on_the_results": {"notes": ["in cell 1 the two interfaces together hold much more O than the semiconductor's formula gives, as the search could add and remove atoms; a real contact with less O to draw on could have another barrier", "at electron barriers under 0.37 eV the Fermi level is inside r²SCAN's own conduction band, whose electrons may hold the barrier up", "in 1 of its 2 cells the two crystals have mixed, so the interface isn't abrupt: the barrier there is that of the mixed layer found, and not of the contact's own crystal and face, and the interface energy includes the heat of that reaction, as far as this thin cell and short search let it go", "the search could add or remove atoms at the chemical potentials given, as if from a reservoir, and the interface energy includes what that gained; had the two crystals been their only source, with pure elements left over, the same cells would give 2.70 J/m², or less if those elements reacted in turn"]}, "run_times": ["structure search with the learned potential PET-MAD, 3 runs (126 to 183 atoms): 702 to 1,237 s each on 16 vCPUs (AMD EPYC).", "r²SCAN relaxation in our DFT code, 2 runs (159 to 183 atoms): 317 to 469 s each on 16 vCPUs (AMD EPYC, Intel Xeon).", "r²SCAN single point in our DFT code (183 atoms): 908 s on 16 vCPUs (AMD EPYC).", "r²SCAN single point in our DFT code (159 atoms): 366 s on 16 vCPUs (AMD EPYC)."]}